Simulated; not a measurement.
{"formula": "Sc6IrAu5", "space_group": "Cmmm", "property": "Mössbauer parameters", "of": {"nucleus": "193Ir"}, "method": {"name": "r²SCAN", "program": "dft", "known_error": "These runs use's own PAW data, which differ from the ground state's."}, "notes": ["Spin–orbit coupling is left out, which can move the gradients at and beside Ir and Au. In our tests it moved some heavy elements' by next to nothing, and Bi's in Bi₂Se₃ by over half."], "values": {"sites": {"Ir": {"isomer_shift_mm_per_s": 1.68, "quadrupole_splitting_mm_per_s": 0.63, "Vzz_1e21_V_per_m2": 3.74, "asymmetry": 0.74, "Vzz_axis": "along c"}}}, "structure": {"cell": {"a": 4.758, "b": 14.256, "c": 6.692}, "sites": [["Sc", "4k", 0, 0, 0.2413], ["Sc", "8n", 0, 0.3378, 0.2445], ["Ir", "2b", 0.5, 0, 0], ["Au", "2c", 0.5, 0, 0.5], ["Au", "4i", 0, 0.1662, 0], ["Au", "4j", 0, 0.1678, 0.5]], "relaxed_in": "r²SCAN", "starting_structure": "a calculated one from the Alexandria database"}, "ground_state": {"method": "r²SCAN", "program": "dft", "energy_above_hull_meV_per_atom": 19, "magnetic_order": "none"}, "notes_on_the_results": {"notes": ["The parameters are for atoms at rest. Velocities are for the γ ray of 73 keV. The splitting has the sign of eQVzz, for the ground level's tabulated quadrupole moment Q of +751 mb (Stone, IAEA, INDC(NDS)-0833, 2021).", "At Ir, a coarser mesh of k-points changes the quadrupole splitting by 0.07 mm/s.", "By Löwdin's projections in the DFT code, Ir's d orbitals hold 8.18 electrons, and dxy + dx²−y² − (dxz + dyz)/2 − dz² is −0.01, with z along the axis of Vzz. These counts move charge from anions to cations, so they compare only between sites with like neighbours, and to about 0.03 electron. A positive imbalance makes Vzz more positive, but uneven p orbitals, which aren't counted, often outweigh it.", "The isomer shift is against Ir metal, from the density at the nucleus by a straight line that is fitted to the measured shifts of 7 sites. So few sites make the known error itself unsure, and five of them are complex ions, which we calculated in salts of our own choice."]}, "run_times": {"this_property": ["r²SCAN single point with electric field gradients (12 atoms, 900 k-points): 2.4 min on 4 vCPUs (Intel Xeon).", "r²SCAN single point with electric field gradients on a coarser k-mesh as a check (12 atoms, 384 k-points): 62 s on 4 vCPUs (Intel Xeon).", "r²SCAN single point (12 atoms, 384 k-points): 64 s on 4 vCPUs (AMD EPYC).", "Together these used 18 vCPU-minutes."]}}